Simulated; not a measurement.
{"formula": "SmAlO3", "space_group": "Pnma", "property": "core-level shift in X-ray photoemission", "of": {"line": "Al 2p", "reference": "aluminium, in space group 225"}, "method": {"name": "r²SCAN without spin–orbit coupling, with a core electron taken out of one atom in a supercell of 80 atoms, and the valence electrons relaxed (ΔSCF). Our own script subtracts the reference crystal's result", "program": "VASP 6.6.1, with our DFT code and pydefect 0.10.1 for a charged supercell's images", "known_error": "In our tests on 16 lines of oxides with a gap, 11 shifts were 0.4 to 1.5 eV above the measured ones, by 1.1 on average, and the others, which were Ti's and those of the narrow-gap Bi₂O₂Se, were up to 0.8 below them."}, "notes": ["The hole leaves the supercell charged. The screening part includes a correction of +0.54 eV for its periodic images, with the electrons' permittivity of 4.0 to 4.2 that our DFT code gives in r²SCAN.", "Where Al is bonded to oxygen or fluorine, as here, its line is less sure than usual. In our tests on oxides, a second code's shifts differed from VASP's by 0.3 to 0.5 eV.", "Counted from the valence band's top, as the known error's measurements of such crystals are too, a shift tells as much of that top as of the atom's charge. Counted from the Fermi level, as most spectra are, the line would lie higher by up to that top's real distance from the conduction band. The top is r²SCAN's, whose error differs between kinds of state, so a small shift between two crystals with unlike tops may be the functional's.", "The 4f electrons of Sm are held in the core, so the line is counted from a valence band's top that leaves out their levels, though those may be the real crystal's highest filled ones.", "A positive shift is a higher binding energy than the reference's. The initial-state part is from the level's depth in the ground state, and the screening part is positive where the hole is screened less well than in the reference. Satellites, vibrations and surfaces are left out.", "The level's depth is from the crystal's own cell, and the screening part from two runs of the supercell with the same settings, with the hole and without. There the hole's atom is a species of its own, and the others may have softer PAW files.", "The reference was calculated at its measured structure.", "The remaining notes are on the crystal's structure and ground state.", "Sm is calculated as trivalent, with its 4f electrons held in the core, so their moment and levels are left out. Its PAW file is pslibrary's, regenerated with an added f projector that was set by agreement with VASP.", "Sm's empty 4f level may really lie below the conduction band, and narrow the gap.", "The gap in r²SCAN is usually too narrow, unless a real 4f level lies inside it."], "values": {"binding_energy_from_the_valence_band_top_eV": 71.67, "binding_energy_shift_eV": -1.03, "initial_state_part_eV": -3.22, "screening_part_eV": 2.19, "counted_from": "the valence band's top", "reference_counted_from": "the Fermi level"}, "structure": {"cell": {"a": 5.291, "b": 7.47, "c": 5.283}, "sites": [["Sm", "4c", 0.0292, 0.25, 0.4927], ["Al", "4a", 0, 0, 0], ["O", "4c", 0.4896, 0.25, 0.568], ["O", "8d", 0.2229, 0.5364, 0.7237]], "relaxed_in": "r²SCAN", "starting_structure": "a measured one from the Crystallography Open Database"}, "ground_state": {"method": "r²SCAN", "program": "our DFT code", "energy_above_hull_meV_per_atom": 0, "magnetic_order_without_4f_moments": "none"}, "run_times": {"this_property": ["Our DFT code, r²SCAN DFPT permittivity and Born charges with their ground state (20 atoms, 54 k-points): 61 s on 16 vCPUs (AMD EPYC).", "pydefect, image-charge correction: 2 s on 4 vCPUs (AMD EPYC).", "Its runs, timed or not, include those on its reference."]}}